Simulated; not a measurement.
{"formula": "Ti3Ta2MoB4", "space_group": "Amm2", "property": "Bader charges", "method": {"name": "r²SCAN, with Bader's analysis of the density", "program": "our DFT code", "known_error": "In our tests on over 100 crystals, our DFT code's and VASP's mean charges of an element differed by 0.01 e in the median, and by about 0.3 e at most, in perchlorates, where our DFT code's match a calculation with all the electrons."}, "notes": ["Sites are numbered by element in the order of the structure's list, and are given only where an element's atoms differ by 0.05 e or more.", "A Bader charge is not an oxidation state: in a salt it's usually smaller, and in an alloy it also counts how the atoms share the space.", "Our own script averages the atoms' charges, and gives any maximum of the density on a bond between two like atoms of a non-metal or metalloid to those atoms.", "Electrons between the atoms, as in an electride, count as an atom's unless the density has a maximum there.", "The values leave out spin–orbit coupling."], "structure": {"cell": {"a": 3.206, "b": 8.542, "c": 8.613}, "sites": [["Ti", "2a", 0, 0, 0], ["Ti", "4e", 0.5, 0.2478, 0.4251], ["Ta", "4d", 0, 0.1791, 0.6756], ["Mo", "2a", 0, 0, 0.3557], ["B", "2b", 0.5, 0, 0.5675], ["B", "2b", 0.5, 0, 0.7836], ["B", "4e", 0.5, 0.1052, 0.1784]], "relaxed_in": "r²SCAN", "starting_structure": "a calculated one, made by putting other elements into a structure from the Materials Project or the Crystallography Open Database and relaxing it with the learned potential PET-OMat"}, "values": {"mean_charges_e": {"Ti": 1.18, "Ta": 0.83, "Mo": 0.31, "B": -1.38}, "charges_of_unlike_sites_e": {"Ti1": 1.29, "Ti2": 1.13, "B1": -1.33, "B2": -1.48, "B3": -1.35}, "mean_basin_volumes_Å3": {"Ti": 9.8, "Ta": 14.4, "Mo": 14.8, "B": 11.2}}, "ground_state": {"method": "r²SCAN", "program": "our DFT code", "energy_above_hull_meV_per_atom": 53, "magnetic_order": "none"}, "run_times": {"this_property": ["Our DFT code, r²SCAN single point with Bader charges (10 atoms, 704 k-points): 49 s on 4 vCPUs (Intel Xeon)."]}}